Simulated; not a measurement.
{"property": "adsorption energy", "adsorbate": "AlMe2(OiPr)", "adsorbate_name": "isopropoxodimethylaluminium", "adsorbate_formula": "C5H13AlO", "surface": "Mo(110), with half a layer of O in threefold hollows (2×1)", "series": ["Adsorption of compounds of Al on Mo(110), with half a layer of O in threefold hollows (2×1), changing the ligands", "Adsorption of AlMe2(OiPr) on metals with adsorbed O, changing the metal, with its usual cover of O", "Adsorption of AlMe2(OiPr) on the metals, nitrides and oxides that meet in selective deposition, changing the surface"], "definition": "The energy of the slab with one adsorbate, less those of the relaxed clean slab and the free adsorbate, so that a negative one means binding. It has no zero-point, thermal or spin–orbit term.", "method": "Plane-wave PAW DFT, with a dipole correction and Gaussian smearing of 0.2 eV, extrapolated to none. r²SCAN+rVV10 relaxed the slabs at a cutoff of 570 eV with a Γ-centred 3×3 mesh. rev-vdW-DF2 and vdW-DF2 each relaxed the lowest structure and its references again, with no search of its own (so a looser form may be lower in it) and with the slab scaled to its own lattice, at 510 eV (570 for vdW-DF2). The free adsorbate is in a box, at Γ with 0.01 eV of smearing, relaxed from a conformer that the learned potential OrbMol chose. The DFT code's cutoffs are the middle of a smooth edge, and its single points have its search for lower electronic states. The slab's runs have no spin.", "slab": "The slab was cut from the bulk crystal, with 4 atomic layers. The lowest 2 are held at the bulk's places. Its cell has 64 Mo and 8 O, and one adsorbate on one side, which is 0.89 per nm².", "search": "The learned potential PET-MAD with D3 and another learned potential proposed poses from 240 starts and 48 further moves. DFT took a few steps in 13 trials, and went on to relax 6. The search was for the whole molecule, and didn't look for its reactions, whose products may lie much lower. Starts were put in contact, so a barrier may lie between the gas and a structure here.", "known_errors": "This sort of face wasn't checked against measurements. On others r²SCAN+rVV10 mostly bound small adsorbates too strongly, with mean errors of 23% for atoms, radicals and CO on bare metals, 31% for other molecules there and 41% on bare conducting compounds. Against the RPA on its own structures, on Cu, Ru, Mo and TiN, r²SCAN+rVV10 bound molecules more strongly by 0.42 eV on average (44%, in 38 cases), and atoms and radicals by 0.45 eV (12%, in 17). rev-vdW-DF2 did so by 21% and 13%. In 70 random cases, two searches that were at least as thorough as this one differed by over 0.05 eV in five (by up to 1.2 eV, or about 50%), and in a sixth only one of them found a minimum with the molecule whole. So a lower structure is missed in a few per cent or more. In 25 cases, 1.3 to 2 times the area moved the energy by 0.02 eV on average (1%), and 0.19 at most. On ten metallic faces two more held layers moved CO's and O's energies by 0.06 eV on average (2%), and by 0.13 at most.", "notes": ["The pattern of O is borrowed from W(110).", "The energies count from a single molecule, but its vapour can be largely dimers or larger clusters, from which it would bind less strongly."], "adsorption_energy_eV": {"r²SCAN+rVV10": -2.54, "rev-vdW-DF2": -2.15, "vdW-DF2": -1.8}, "agreement": "The 3 functionals agree on the sign. They span 0.74 eV, or 29% of r²SCAN+rVV10's value.", "lower_product_from_another_start": {"about": "So in r²SCAN+rVV10 the whole adsorbate is at best metastable. The barrier to this wasn't calculated and may be high, and other products may lie lower.", "binding": "It is split into C4H10AlO (bonded to the surface's Mo and O) and CH3 (bonded to the surface's Mo). Within the adsorbate 1 Al–C bond opened.", "energy_from_the_same_zero_eV": {"r²SCAN+rVV10": -3.25, "rev-vdW-DF2": -2.82, "vdW-DF2": -2.24}}, "log10_of_the_desorption_rate_per_s": {"about": "Only an estimate, which takes the binding energy for the barrier. Its prefactor of 1e16 per second is assumed, and could be off by two or three powers of ten. Each 0.1 eV of error in the energy is about another, and r²SCAN+rVV10 mostly binds too strongly, so the true rate is probably higher, and may lie outside the range. A reaction may come first.", "150 °C": {"r²SCAN+rVV10": -14, "range_over_the_functionals": [-14, -5]}, "300 °C": {"r²SCAN+rVV10": -6, "range_over_the_functionals": [-6, 0]}}, "in_r²SCAN+rVV10": {"geometry": {"about": "A bond here is a distance within 0.4 Å of the sum of two covalent radii, or 0.3 Å with H.", "binding": "Its Al is bonded to 1 O of the surface; its O is bonded to 2 Mo of the surface.", "bonds_to_the_surface": {"adsorbate Al (which had bonds to 2 C and 1 O) to surface O (which had bonds to 3 Mo)": {"ang": [1.85], "bond_index_ICOBI": [0.5]}, "adsorbate O (which had bonds to 1 C and 1 Al) to surface Mo (which had 2 O among its neighbours)": {"ang": [2.29], "bond_index_ICOBI": [0.24]}, "adsorbate O (which had bonds to 1 C and 1 Al) to surface Mo (which had 1 O among its neighbours)": {"ang": [2.34], "bond_index_ICOBI": [0.24]}}, "height_of_its_lowest_O_over_the_outermost_O_ang": 0.86, "its_most_changed_bonds_free_and_adsorbed_ang": {"Al–O": [[1.698, 1.911]], "C–O": [[1.416, 1.487]], "Al–C": [[1.949, 1.965], [1.94, 1.951]]}, "largest_move_in_the_slab_but_for_H_ang": {"Mo": 0.17}, "shortest_distance_to_its_periodic_images_ang": 4.69}, "parts_of_the_energy_eV": {"straining_the_slab": 0.39, "straining_the_adsorbate": 1.15, "between_its_periodic_images_without_the_slab": -0.01, "joining_the_two_in_those_shapes": -4.07}, "rVV10's_term_within_the_whole_eV": -0.75, "bader_charges_e": {"net_on_the_adsorbate's_atoms": 0.18, "at_its_closest_bonds_before_and_after": {"adsorbate Al (which had bonds to 2 C and 1 O)": [2.4, 2.45], "surface O (which had bonds to 3 Mo)": [-1.09, -1.35], "surface Mo (which had 2 O among its neighbours)": [0.62, 0.72], "adsorbate O (which had bonds to 1 C and 1 Al)": [-1.43, -1.29]}}, "dipole_of_the_free_adsorbate_debye": 0.88, "work_function_clean_and_covered_eV": [5.17, 4.58], "d_band_centre_of_the_clean_site_from_the_fermi_level_eV": {"Mo": -0.29}, "other_relaxed_structures": [{"binding": "Its O is bonded to 1 Mo of the surface; its Al is bonded to 1 O of the surface.", "closest_bonds": ["adsorbate O (which had bonds to 1 C and 1 Al) to surface Mo (which had 1 O among its neighbours), 2.12 Å", "adsorbate Al (which had bonds to 2 C and 1 O) to surface O (which had bonds to 3 Mo), 1.85 Å"], "energy_from_the_same_zero_eV": -2.5}, {"binding": "Its O is bonded to 1 Mo of the surface; its Al is bonded to 1 O of the surface; 1 of its H is bonded to 1 Mo of the surface; 1 of its C is bonded to 1 Mo of the surface.", "closest_bonds": ["adsorbate O (which had bonds to 1 C and 1 Al) to surface Mo (which had 1 O among its neighbours), 2.16 Å", "adsorbate Al (which had bonds to 2 C and 1 O) to surface O (which had bonds to 3 Mo), 1.83 Å"], "energy_from_the_same_zero_eV": -2.38}], "structure": {"about": "In Å, from the slab's nearest atom, with z along the outward normal.", "cell_ang": [[10.891, 0.0, 0.0], [-3.63, 10.268, 0.0], [0.0, 0.0, 32.0]], "adsorbate": ["Al 0.85 0.34 1.61", "C -0.57 0.74 2.89", "H -1.30 1.46 2.50", "H -0.23 1.09 3.87", "H -1.11 -0.20 3.07", "C 2.22 -0.97 2.12", "H 3.14 -0.98 1.52", "H 1.83 -1.99 2.11", "H 2.54 -0.75 3.14", "C 2.96 2.33 2.78", "C 2.12 2.92 1.67", "C 0.95 3.73 2.18", "O 1.72 1.82 0.76", "H 3.41 3.15 3.35", "H 3.76 1.71 2.38", "H 2.36 1.74 3.47", "H 2.77 3.57 1.07", "H 0.38 4.19 1.37", "H 0.26 3.13 2.77", "H 1.34 4.53 2.80"], "nearest_atoms_of_the_slab": ["O 0.00 0.00 0.00", "O 3.59 5.21 -0.14", "Mo 0.49 1.75 -1.18", "O 4.52 2.64 -0.08", "Mo 3.05 1.70 -1.17", "O 0.82 -2.54 -0.16", "O -1.01 2.63 -0.11", "Mo 2.14 4.41 -1.36", "Mo -0.47 4.25 -1.26", "O -1.88 5.20 -0.13", "Mo 3.95 -0.75 -1.32", "O 5.40 0.05 -0.12", "Mo 1.34 -0.92 -1.29", "Mo 4.99 4.23 -1.25", "Mo 2.28 -3.46 -1.25", "O 6.26 -2.51 -0.12"]}}, "as_the_other_functionals_relaxed_it": {"rev-vdW-DF2": {"lattice_longer_by_percent": 0.1, "bond_from_its_Al_to_O_ang": 1.87}, "vdW-DF2": {"lattice_longer_by_percent": 2.7, "bond_from_its_Al_to_O_ang": 1.89}}, "orbital_levels_from_the_vacuum_eV": {"about": "An empty level within 1.2 eV of the vacuum is left out.", "r²SCAN+rVV10": {"free_adsorbate": {"highest_filled": -6.43}}}, "runs_below": "They are those on the slab with its adsorbate, and any that ran out of memory. The references' had like inputs, and are left out with their warnings. The first steps were stopped after six on purpose, which the DFT code can call a failure.", "run_times": ["run in the DFT code that needed more memory, 13 runs: 39 to 1,051 s each on 8 vCPUs (AMD EPYC, Intel Xeon).", "relaxations with a learned potential, and not DFT (92 atoms): 25 s on one shared H100.", "search for poses with the learned potential PET-MAD-S 1.6.0 and D3 (92 atoms): 688 s on 16 vCPUs (Intel Xeon).", "r²SCAN+rVV10 first steps from several poses in the DFT code, 4 runs (92 atoms): 623 to 3,651 s each on 16 vCPUs (AMD EPYC, Intel Xeon).", "r²SCAN+rVV10 relaxation, 5 runs (92 atoms): 530 to 2,408 s each on 16 vCPUs (AMD EPYC, Intel Xeon).", "r²SCAN+rVV10 relaxation (92 atoms): 372 s on 8 vCPUs (Intel Xeon).", "r²SCAN+rVV10 single point, 4 runs (92 atoms): 261 to 1,383 s each on 16 vCPUs (AMD EPYC, Intel Xeon).", "rev-vdW-DF2 relaxation, 2 runs (92 atoms): 1,061 to 1,239 s each on 8 vCPUs (AMD EPYC, Intel Xeon).", "rev-vdW-DF2 single point, 2 runs (92 atoms): 89 to 253 s each on 16 vCPUs (Intel Xeon).", "vdW-DF2 relaxation, 2 runs (92 atoms): 1,228 to 1,462 s each on 16 vCPUs (Intel Xeon).", "vdW-DF2 single point, 2 runs (92 atoms): 100 to 128 s each on 16 vCPUs (Intel Xeon)."]}